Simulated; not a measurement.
{"fragment": "MoOCl", "formula": "MoOCl", "face": "hexagonal MoSi₂(10-11)", "about": "Part of a network of reactions for the thermal atomic layer deposition of MoSi2 on itself. The slab was cut from the crystal at rev-vdW-DF2's lattice (a = 4.612, c = 6.600 Å), and is 6.8 Å thick, with its lowest 45% of atoms held and Si outermost. In rev-vdW-DF2 it had the lowest surface energy, by only 0.7%, of 24 endings of 6 low-index faces that aren't polar, each in its smallest cell, at chemical potentials midway between those of the film's equilibria with its two neighbouring solids. In rev-vdW-DF2's tests of this slab with Cl, CO and an adatom, a finer k-mesh than the energies' moved an energy of adsorption by up to 0.02 eV (1.5%), a wider cell (where the site was the same) by 0.02 eV (1.3%), and more held layers by 0.03 eV (2.0%), where the percentages are of those energies' mean size. The solid MoSi2 of a cycle's reactions is the usual form, against which this one's static energy is +0.028 eV an atom in rev-vdW-DF2. The film is taken to be this form of the crystal, though it may grow in another, or be amorphous.", "method": "Plane-wave PAW DFT. rev-vdW-DF2 made the structures and vibrations, from starts that learned potentials proposed, and r²SCAN+rVV10, optB88-vdW and RPBE are single points on those structures. optB88-vdW is close kin to rev-vdW-DF2, so their agreement shows little, and RPBE has no dispersion, so it binds large fragments too weakly. A star marks what is adsorbed. Each fragment is alone in its cell on a clean face, where a film that grows is crowded and rough. Energies are electronic, with no zero-point energy unless they say so. The slab is Mo18Si42, with its lowest 27 atoms held, in a cell of 1.07 nm² by 22.5 Å, with a dipole correction. Its k-mesh is 2×2 shifted for structures and 3×3 for energies, which are extrapolated from a Gaussian smearing of 0.2 eV. Each energy had a search for lower electronic states. rev-vdW-DF2's also tested for a magnet, and the other methods have spin only where it found one. Free molecules and solids were relaxed in rev-vdW-DF2 too, in cells and meshes of their own, and each method has one cutoff for them and the slab. Atoms count as bonded within 1.22 times the sum of their covalent radii plus 0.1 Å, and hollows of different stacking aren't told apart. Wavenumbers are with the slab held still, so by the reduced mass the stretch of a bond to one of its atoms is too low, by up to about half where that atom is much the lighter.", "search": "The learned potential PET-MAD relaxed 112 starts, which were made by docking it at random sites. It then tried 64 changes to the lowest. Another learned potential relaxed 144 more starts. DFT relaxed 5 of the proposed structures.", "known_errors": ["Against 9 binding energies of H, O and small molecules on Ru, Rh and Ir, derived from measurements, the mean absolute error was 0.33 eV (29% of the mean size) in rev-vdW-DF2, 0.49 (43%) in r²SCAN+rVV10, 0.33 (29%) in optB88-vdW and 0.29 (25%) in RPBE. In rev-vdW-DF2, all of them were too strong. RPBE's error is mostly that of NH₃ and two alkanes, which it binds too weakly or not at all. In rev-vdW-DF2, 7 differences between them of over 0.2 eV (0.61 on average) were 25% off, and 100% had the right sign. So rev-vdW-DF2 missed our pass mark (0.2 eV and 25%, with differences under 50% off and 85% right in sign). Trends between faces are barely tested. No measured case had a halogen, a precursor or a large ligand, or was on Mo or a compound.", "In all 26 whole reactions that were checked against tabulated enthalpies (of metal halides, carbonyls and RuO₄), all four methods put the way from the gaseous precursor to the film too far uphill, by a mean 1.6 to 1.9 eV a molecule (47% to 57% of the mean size). Their spread doesn't show this error, and how it's shared among the steps is unknown.", "A random 75 early fragments were searched again, about three times as hard and from another seed. In rev-vdW-DF2 that found a state over 0.1 eV lower (3% of a mean formation energy) in 6 of them, by at most 0.8 eV. The larger ones among them had had about 50 to 65 starts on PET-MAD, where later ones have 112."], "first_starts_that_became_something_else_on_PET-MAD": {"MoO* + Cl*": 7, "MoCl* + O*": 4}, "adsorption_energy_eV": {"reaction": "MoOCl(g) → MoOCl*", "unpaired_electrons_in_the_gas": 3, "rev-vdW-DF2": -5.46, "r²SCAN+rVV10": -5.34, "optB88-vdW": -5.43, "RPBE": -3.91, "range": "1.55 eV, 31% of their mean size (0.12 eV without RPBE)", "signs": "agree"}, "formation_energy_eV": {"reaction": "Mo(solid) + HCl(g) + H2O(g) → MoOCl* + 1.5 H2(g)", "rev-vdW-DF2": -2.01, "r²SCAN+rVV10": -2.07, "optB88-vdW": -2.26, "RPBE": -1.17, "range": "1.09 eV, 58% of their mean size (0.25 eV without RPBE)", "signs": "agree"}, "desorption": {"about": "Whole, by detailed balance with an ideal gas, assuming that every collision sticks with no barrier, on 15 sites a nm². It may react sooner. The adsorbate's atoms vibrate harmonically on a rigid slab, with imaginary modes and those under 50 cm⁻¹ raised to that, which understates the entropy of what is loosely bound.", "°C": [200, 300, 400], "rev-vdW-DF2_zero_point_change_on_adsorbing_eV": 0.05, "free_energy_of_adsorption_at_10_Pa_eV": {"rev-vdW-DF2": [-3.92, -3.62, -3.31], "r²SCAN+rVV10": [-3.81, -3.5, -3.2], "optB88-vdW": [-3.89, -3.58, -3.28], "RPBE": [-2.37, -2.07, -1.76]}, "log10_rate_constant_per_s": {"rev-vdW-DF2": [-38.0, -28.0, -21.1], "r²SCAN+rVV10": [-36.7, -27.0, -20.2], "optB88-vdW": [-37.6, -27.7, -20.8], "RPBE": [-21.5, -14.4, -9.5], "range": [16.5, 13.6, 11.6], "range_without_RPBE": [1.3, 1.0, 0.9]}}, "in_rev-vdW-DF2": {"bonded": "Mo to 2 Mo and 3 Si; Cl to 1 Si; O to 1 Mo and 1 Si", "bonds_to_the_slab_Å": {"Mo1–Mo(s)": [2.38, 2.75], "Mo1–Si(s)": [2.42, 2.65, 3.06], "Cl2–Si(s)": [2.39], "O3–Si(s)": [1.7], "O3–Mo(s)": [2.18]}, "own_bonds_Å": {"Mo1–Cl2": 2.5, "Mo1–O3": 2.09}, "bader_charge_e": -1.32, "bader_charges_e": {"Mo1": 0.68, "Cl2": -0.62, "O3": -1.38}, "work_function_eV": {"clean": 5.07, "with_it": 4.89}, "d_band_centre_of_the_bonded_atoms_when_clean_eV": -0.19, "largest_move_of_a_slab_atom_Å": 0.49, "wavenumbers_cm-1": "105 131 162 184 207 274 334 365 606", "poses_and_their_eV_above_it_on_the_structures_mesh": [["Mo to 2 Mo and 3 Si; Cl to 1 Si; O to 1 Mo and 1 Si", 0.0], ["Mo to 2 Mo and 3 Si; O to 1 Mo and 1 Si", 0.1], ["Mo to 2 Mo and 3 Si; O to 1 Mo and 1 Si", 0.14], ["Mo to 1 Mo and 3 Si; O to 1 Mo and 1 Si", 0.16], ["Mo to 1 Mo and 4 Si; O to 1 Si", 0.59]], "structure_Å": "Mo1 0.00 0.00 0.54; Cl2 -1.18 -1.83 1.77; O3 -1.90 0.87 0.55; Mo(s) 0.30 -0.94 -1.63; Mo(s) -1.03 1.93 -1.13; Si(s) 1.54 1.62 -0.36; Si(s) -1.84 -2.21 -0.50; Si(s) 2.37 -1.12 0.19; Si(s) -3.48 0.43 0.10"}, "run_times": ["a search for a fragment's poses with the learned potential PET-MAD (63 atoms): 394 s on 16 vCPUs (Intel Xeon).", "relaxations with a learned potential, and not DFT (63 atoms): 16 s on one shared H100.", "rev-vdW-DF2 relaxation of a slab, 6 runs (60 to 63 atoms): 35 to 213 s each on 16 vCPUs (AMD EPYC, Intel Xeon).", "rev-vdW-DF2 single point on a slab, with a search for lower electronic states, 3 runs (60 to 63 atoms): 17 to 312 s each on 16 vCPUs (AMD EPYC, Intel Xeon).", "r²SCAN+rVV10 single point on a slab, with a search for lower electronic states, 2 runs (60 to 63 atoms): 58 to 61 s each on 16 vCPUs (AMD EPYC).", "optB88-vdW single point on a slab, with a search for lower electronic states, 2 runs (60 to 63 atoms): 26 to 101 s each on 16 vCPUs (AMD EPYC, Intel Xeon).", "RPBE single point on a slab, with a search for lower electronic states, 2 runs (60 to 63 atoms): 34 to 41 s each on 16 vCPUs (Intel Xeon).", "rev-vdW-DF2 force constants of an adsorbate by finite differences in the DFT code (63 atoms): 313 s on 16 vCPUs (Intel Xeon)."]}